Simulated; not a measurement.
{"formula": "SrRuO3", "space_group": "R-3c", "property": "phonon-limited electrical resistivity", "method": {"name": "Harmonic phonons and their coupling to each spin's electrons by linear response in PBEsol, without spin–orbit coupling, and then the Boltzmann equation with the spins held in the ground state's order, whose result our own script scales to the converged plasma energies", "program": "dft", "known_error": "It leaves out magnons and disorder of the spins, and in our tests it gave 0.24 to 0.79 times the measured resistivities of seven magnets that are ordered at 300 K, and Fe's current a polarisation of 21%, against 77% measured in a film (arXiv:2412.20531). Those tests had a wider smearing, of Methfessel and Paxton's kind, than this run, whose Gaussian of 0.05 eV we haven't tested against measurements."}, "notes": ["The mesh of phonons stands for a supercell 13 Å wide.", "The resistivity that is given without an axis is the inverse of the conductivity's mean over directions, any mean free path is a mean too, and each plasma energy a root mean square.", "The current is shared between the spins by Ziman's formula, as if only phonons scattered, and no collision flipped a spin.", "Magnons and disorder of the spins are left out. They add to the resistivity and mix the two spins' currents, the more so the nearer the ordering temperature is, which isn't calculated here.", "A magnet's phonons are interpolated plainly, with no correction from the mesh for the Fermi surface, which can put λ a fifth or more off.", "These numbers are for spins that are held in order, which can itself make directions differ. If the real crystal orders only below 300 K, or not at all, then at 300 K its current isn't polarised, and any disordered moments may scatter more than the phonons do.", "It's in PBEsol since we don't run r²SCAN's linear response on magnets.", "The remaining notes are on the crystal's structure and ground state.", "Without a U, r²SCAN can turn an insulating oxide or halide with moments into a metal.", "r²SCAN can give a metal moments that are too large, or that the real one lacks, and can choose the wrong order."], "caution": "Some of these results are doubtful; see the notes after them.", "values": {"resistivity_300K_microohm_cm": 54, "resistivity_by_axis_300K_microohm_cm": {"a": 53, "c": 57}, "current_weighted_mean_free_path_300K_nm": 4.5, "currents_spin_polarisation_towards_the_majority_percent": -71, "largest_size_of_that_polarisation_along_any_direction_percent": 72, "carriers_by_spin": {"majority": {"plasma_energy_eV": 0.7, "states_at_fermi_level_per_eV_per_atom": 0.094, "electron_phonon_coupling_lambda": 0.18, "transport_electron_phonon_coupling": 0.17}, "minority": {"plasma_energy_eV": 2.8, "states_at_fermi_level_per_eV_per_atom": 0.24, "electron_phonon_coupling_lambda": 0.46, "transport_electron_phonon_coupling": 0.52}}}, "measured": ["Measured on SrRuO3 (pseudo-cubic perovskite, Pnma): resistivity 280 μΩ cm (single crystal, 298 K).", "Measured on SrRuO3 (Pnma): resistivity 340 μΩ cm (298 K).", "Measured on SrRuO3 (orthorhombic perovskite, Pnma): resistivity 400 μΩ cm (approximate).", "Measured on SrRuO3 (GdFeO3-type orthorhombic perovskite, Pnma): resistivity 200 μΩ cm (single crystal, 300 K, approximate).", "Measured on SrRuO3 (orthorhombic distorted perovskite, Pnma): resistivity 150 μΩ cm (300 K, four-probe resistivity)."], "structure": {"cell": {"a": 5.598, "c": 13.414}, "sites": [["Sr", "6a", 0, 0, 0.25], ["Ru", "6b", 0, 0, 0], ["O", "18e", 0.447, 0, 0.25]], "relaxed_in": "r²SCAN", "starting_structure": "a calculated one from the Open Quantum Materials Database"}, "ground_state": {"method": "r²SCAN", "program": "dft", "energy_above_hull_meV_per_atom": 0, "magnetic_order": "ferromagnetic"}, "notes_on_the_results": {"notes": ["The values aren't for the structure given, but for the one to which it relaxes again in PBEsol, where its volume is 1.9% smaller. The moments within its atoms' spheres are 10% below the ground state's, and its net moment is 1.86 μB per formula unit, against the ground state's 2.00.", "Any mean free path isn't scaled to the converged plasma energies, and its convergence wasn't checked. With an eighth of the points on the mesh for the Fermi surface, the resistivity differs by up to 11%. For any spin that carries much of the current, the full mesh's density of states is within 3% of the converged one. The phonons' own mesh wasn't refined. At q = (0, 0, 1.5) and q = (0.5, 0, 0.5) in the reciprocal axes of the cell that is given, where a distortion would double the primitive cell, the phonons are merely interpolated, so an instability there could be missed.", "The remaining notes are on the crystal's structure and ground state.", "The Ru ions lie on a symmetry axis and, by a rough count from the net moment, may have their d level partly filled, and no run started from a Jahn–Teller distortion that alternates from ion to ion. So r²SCAN could have missed a gap that needs such a distortion, or an order of the orbitals or charges.", "The ground state leaves out spin–orbit coupling, which is strong on Ru, and can change or remove the moments, and with them the order and any gap."]}, "run_times": {"this_property": ["PBEsol single point, 2 runs (10 atoms, spin-polarised): 9 s (4×4×4 k-mesh) and 22 s (9×9×9 k-mesh) on 4 vCPUs (AMD EPYC).", "PBEsol relaxation (10 atoms, 7×7×7 k-mesh, spin-polarised, 5 steps): 9 s on 16 vCPUs (AMD EPYC).", "PBEsol DFPT electron–phonon coupling with its ground state and Boltzmann resistivity (10 atoms, 432 k-points, 16-point q-mesh, 3,456-point fine k- and q-mesh, spin-polarised): 14 min on 60 vCPUs (Intel Xeon).", "Together these used 14 vCPU-hours."]}}